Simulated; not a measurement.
{"formula": "Ba2AlCrTe5", "space_group": "Cmc2_1", "property": "orbital make-up of the electronic states", "method": {"name": "r²SCAN+rVV10, with Löwdin's projections of the states", "program": "our DFT code", "known_error": "In our tests on 61 crystals, our DFT code and VASP agreed within 0.05 eV on a centre and 1 point on a share nine times in ten, but another choice of orbitals often changes a share by 10 to 60% of itself, and typically moves a centre by 0.1 eV, or by 0.3 for an early metal's d and 0.7 for a metal's p."}, "notes": ["Our DFT code projects the states on free atoms' orbitals, made orthogonal by Löwdin's method, and our own script averages over energy, so counts and shares are approximate.", "A shell's centre is the mean energy of the middle 80% of its filled states, over all its element's atoms, and its marks are the means around their 10% and 90% points. Its count includes its share of the bonds, so a formally empty shell has one too.", "Energies are from the valence-band top, and states are counted down to −17 eV. A shell may have gaps between its marks, so its centre is a mean and needn't be a level. Weight in a distant band can pull a mark far out, and the centre too.", "The shares of the highest filled and the lowest empty state are means over any states that are degenerate with them. Those within 0.3 eV can differ, since a flatter band nearby can outweigh that state.", "The rest of the states lies in shells that aren't named, such as most elements' outer s, or in no orbital, as between the atoms. Most metals' empty p shells aren't projected on, so their neighbours' counts and shares take in part of that weight.", "The empty d shell of Ba is projected on for the shares, and not for the counts.", "The d shell of Ba is wide enough to take in part of the neighbours' states, so its weight in the filled states can be too high.", "These states are calculated without spin–orbit coupling, which would split Ba 5p and Te 5p.", "The remaining notes are on the crystal's structure and ground state.", "Without a U, the gap in r²SCAN+rVV10 of a compound with moments on an open d shell can be several times too narrow.", "With spin–orbit coupling a gap in r²SCAN+rVV10 is usually too narrow, so it needn't be nearer the real one than the gap without.", "r²SCAN+rVV10 can choose the wrong magnetic order, or give one to a crystal that really has none."], "caution": "The crystal's structure or ground state is in some doubt; see the notes after the results.", "values": {"filled_shells": {"Ba 5p": {"electrons_per_atom": 6.0, "centre_eV": -13.22, "lower_mark_eV": -13.4, "upper_mark_eV": -12.5}, "Al 3p": {"electrons_per_atom": 1.9, "centre_eV": null, "lower_mark_eV": null, "upper_mark_eV": -2.0}, "Cr 3d": {"electrons_per_atom": 4.8, "centre_eV": -2.14, "lower_mark_eV": -3.4, "upper_mark_eV": -1.2}, "Te 5s": {"electrons_per_atom": 1.8, "centre_eV": -10.65, "lower_mark_eV": -11.9, "upper_mark_eV": -8.4}, "Te 5p": {"electrons_per_atom": 4.8, "centre_eV": -2.16, "lower_mark_eV": -4.2, "upper_mark_eV": -0.7}}, "shares_within_0.3_eV_of_the_valence_band_top_percent": {"Te 5p": 85, "Ba 5d": 7, "Cr 3d": 4, "the rest": 3}, "shares_within_0.3_eV_of_the_conduction_band_bottom_percent": {"Cr 3d": 44, "Te 5p": 38, "Ba 5d": 8, "Te 5s": 5, "Al 3p": 1, "the rest": 5}, "shares_of_the_highest_filled_state_percent": {"Te 5p": 91, "Ba 5d": 3, "Cr 3d": 2, "the rest": 4}, "shares_of_the_lowest_empty_state_percent": {"Cr 3d": 50, "Te 5p": 31, "Ba 5d": 9, "Te 5s": 6, "the rest": 4}}, "structure": {"cell": {"a": 4.355, "b": 20.108, "c": 13.718}, "sites": [["Ba", "4a", 0, 0.1204, 0], ["Ba", "4a", 0, 0.1308, 0.3752], ["Al", "4a", 0, 0.4325, 0.2508], ["Cr", "4a", 0, 0.2059, 0.6625], ["Te", "4a", 0, 0.0595, 0.6389], ["Te", "4a", 0, 0.2885, 0.0334], ["Te", "4a", 0, 0.3057, 0.3002], ["Te", "4a", 0, 0.3426, 0.6842], ["Te", "4a", 0, 0.4996, 0.4086]], "relaxed_in": "r²SCAN+rVV10", "starting_structure": "a calculated one from the Alexandria database"}, "ground_state": {"method": "r²SCAN+rVV10", "program": "our DFT code", "energy_above_hull_meV_per_atom": 55, "magnetic_order": "antiferromagnetic", "kind_of_order_is_decided_in_this_method": false}, "notes_on_the_results": {"notes": ["Part of Al 3p lies far down, among the s bands, which pull its lower mark down to −11.3 eV, and can pull its centre too, which comes out at −5.33 eV, so neither is given as a value.", "The highest energy at which Ba 5p holds most of the states is −12.94 eV, and the next band begins 0.80 eV above that.", "The remaining notes are on the crystal's structure and ground state.", "The magnetic order is undecided, since the lowest states are too close to rank with confidence.", "The ground state's band edges weren't searched for again with spin–orbit coupling, so its gap with that may be too wide."]}, "run_times": {"this_property": ["Our DFT code, r²SCAN+rVV10 single point with density of states, 2 runs (36 atoms, 63 k-points, 156-point k-mesh for the density of states, spin-polarised): 13 min each on 16 vCPUs (AMD EPYC).", "Of these, the runs added for the analysis of the shells (methods run: r²SCAN+rVV10) used 3.3 vCPU-hours.", "Of these, the runs added for the analysis of the band edges (methods run: r²SCAN+rVV10) used 3.4 vCPU-hours.", "A calculation may also rest on runs that weren't added for it."]}}